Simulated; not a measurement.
{"formula": "TcO(SO4)", "space_group": "C2/c", "property": "refractive index and optical absorption", "method": {"name": "r²SCAN by independent particles, moved to HSE06's gap, without excitons, local fields, phonons or spin–orbit coupling", "program": "dft", "known_error": "We have no test on magnets, and in our tests on 54 other crystals with direct gaps over 1.2 eV, it missed the refractive index measured below the gap by 3% on average."}, "notes": ["The onsets share the error of HSE06's gap. In our one test on a magnet of a 4d or 5d metal HSE06's gap was about 2 eV wider than the measured one, and in 44 magnetic insulators of 3d metals it missed by 0.7 eV on average.", "The remaining notes are on the crystal's structure and ground state.", "r²SCAN can choose the wrong magnetic order, or give one to a crystal that really has none."], "caution": "Some of these results are doubtful; see the notes after them.", "values": {"refractive_index_at_long_wavelengths": 2.19, "electronic_permittivity": 4.81, "refractive_index_at_589_nm": 2.44, "refractive_index_at_589_nm_by_polarisation": {"at 27° from a": 1.94, "along b": 2.44, "at 26° from c": 2.85}, "birefringence_at_long_wavelengths": 0.571, "birefringence_at_589_nm": 0.911, "abbe_number": null, "onset_of_direct_absorption_at_1_per_μm_eV": 2.13, "onset_above_band_gap_eV": 0.24, "onset_of_direct_absorption_at_10_per_μm_eV": 2.86, "direct_absorption_at_589_nm_per_μm": 0.86, "efficiency_of_an_ideal_solar_cell_0.5_μm_thick_by_direct_absorption_percent": 16.6}, "structure": {"cell": {"a": 5.144, "b": 13.869, "c": 9.625, "beta": 88.92}, "sites": [["Tc", "4c", 0.25, 0.25, 0], ["Tc", "4e", 0, 0.583, 0.25], ["S", "8f", 0.2387, 0.1096, 0.5662], ["O", "8f", 0.0272, 0.147, 0.9076], ["O", "8f", 0.075, 0.3101, 0.409], ["O", "8f", 0.197, 0.3309, 0.8451], ["O", "8f", 0.2244, 0.4673, 0.3338], ["O", "8f", 0.2569, 0.0721, 0.4222]], "relaxed_in": "r²SCAN", "starting_structure": "a guess, made by putting other elements into another crystal's structure, and relaxing or resizing it with learned potentials"}, "ground_state": {"method": "r²SCAN", "program": "dft", "energy_above_hull_meV_per_atom": 0, "magnetic_order": "ferrimagnetic"}, "notes_on_the_results": {"notes": ["Every transition is moved up by 1.29 eV, which makes the least direct gap 1.89 eV, as in HSE06. That is also its band gap, to within 0.02 eV.", "The transition across r²SCAN's least direct gap, at Γ, is weak: its Kane energy 2|p|²/m is 0.01 eV, as a mean over polarisations. The first transition at that point whose mean Kane energy is 1 eV or more lies 2.59 eV higher.", "Some polarisation reaches 1 per μm at 2.07 eV, and at 2.65 eV all of them do, a spread of 0.58 eV. The first polarisation lies at 23° from c and the last at 11° from a, 77° apart. In between, the strongest absorption falls back to 1.3 per μm, at 2.40 eV.", "Up to 9 eV, the mean ε₂, smoothed by 0.1 eV, has peaks of 7.6 at 3.5 eV and 3.3 at 7.3 eV.", "Light of 589 nm lies above the direct gap, so the index there is the real part of a complex one, which we haven't tested and which can change fast with the wavelength. The mean index rises by 0.2258 from 656 to 486 nm, for an Abbe number of 6.4, which doesn't count, since the crystal absorbs at or near those wavelengths.", "Sunlight (AM1.5G) offers 17.4 mA/cm² above the band gap of 1.88 eV, of which a film 500 nm thick on a mirror, with no reflection at its front, absorbs 11.5. With only the radiative loss of a perfect absorber with that gap, a film's efficiency would be 16.6%. That is as uncertain as the absorption near the edge.", "The shift exceeds the gap that it corrects, so the strength of the absorption near the edge is uncertain. Where that absorption is strong, the index is uncertain too, even at long wavelengths. In a magnet one shift for all transitions is crude, and those within an ion's own shell, which colour many such crystals, are missing.", "HSE06 can hold up moments and open a false gap in a compound of a 4d or 5d metal that is really a metal, as many ruthenates and molybdates are.", "The remaining notes are on the crystal's structure and ground state.", "Without a U, the gap in r²SCAN of a compound with moments on an open d shell can be several times too narrow."]}, "run_times": {"this_property": ["HSE06 single point (28 atoms, 24 k-points, spin-polarised): 80 s on 16 vCPUs (Intel Xeon).", "r²SCAN single point with independent-particle optics (28 atoms, 108 k-points, 199 bands, k·p interpolation between the k-points, spin-polarised): 2.0 min on 16 vCPUs (Intel Xeon).", "r²SCAN single point with independent-particle optics (28 atoms, 108 k-points, 1 k-point for the optics, 56 empty bands, spin-polarised): 78 s on 16 vCPUs (Intel Xeon).", "Together these used 75 vCPU-minutes."]}}